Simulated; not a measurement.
{"formula": "HfZr3Se6", "space_group": "C2/m", "property": "Bader charges", "method": {"name": "r²SCAN, with Bader's analysis of the density", "program": "our DFT code", "known_error": "In our tests on over 100 crystals, our DFT code's and VASP's mean charges of an element differed by 0.01 e in the median, and by about 0.3 e at most, in perchlorates, where our DFT code's match a calculation with all the electrons."}, "notes": ["A Bader charge is not an oxidation state: in a salt it's usually smaller, and in an alloy it also counts how the atoms share the space.", "Our own script averages the atoms' charges, and gives any maximum of the density on a bond between two like atoms of a non-metal or metalloid to those atoms.", "Electrons between the atoms, as in an electride, count as an atom's unless the density has a maximum there.", "The values leave out spin–orbit coupling."], "structure": {"cell": {"a": 6.523, "b": 11.308, "c": 6.618, "beta": 108.9}, "sites": [["Hf", "2a", 0, 0, 0], ["Zr", "2d", 0, 0.5, 0.5], ["Zr", "4g", 0, 0.328, 0], ["Se", "4i", 0.242, 0, 0.7487], ["Se", "8j", 0.246, 0.1681, 0.2625]], "relaxed_in": "r²SCAN", "starting_structure": "a calculated one, made by putting other elements into a structure from the Materials Project or the Crystallography Open Database and relaxing it with the learned potential PET-OMat"}, "values": {"mean_charges_e": {"Hf": 1.9, "Zr": 1.8, "Se": -1.22}, "mean_basin_volumes_Å3": {"Hf": 13.8, "Zr": 14.3, "Se": 29.1}}, "ground_state": {"method": "r²SCAN", "program": "our DFT code", "energy_above_hull_meV_per_atom": 27, "magnetic_order": "none"}, "repeats": [{"of": "Bader's analysis", "report": ["The program critic2 divided VASP's r²SCAN density of our DFT code's structure among the atoms by Bader's method.", "Bader charges, in e, as each element's mean: Hf +1.85, Zr +1.78 and Se −1.20."]}], "run_times": {"this_property": ["Our DFT code, r²SCAN single point with Bader charges (10 atoms, 448 k-points): 18 s on 16 vCPUs (AMD EPYC)."]}}